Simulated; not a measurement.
{"formula": "Y3Ga5O12", "space_group": "Ia-3d", "property": "point defect", "of": {"defect": "O vacancy"}, "method": {"name": "DD-RSH-CAM supercell at one k-point, with the atoms held where r²SCAN left them after a search in PBEsol, and corrected for its size", "program": "VASP 6.6.1, with our DFT code for the band gap and the permittivities, and pydefect 0.10.1 for the correction", "known_error": "Seven anion vacancies' levels were 0.2 eV from measured ones on average."}, "notes": ["Charges from +2 to 0 were calculated, in a supercell of 80 atoms whose images lie 10.6 Å apart. There, at one mean-value k-point, away from Γ, VASP relaxed seven defect structures with PBEsol, and then, with r²SCAN, the best at each charge that the defect held. A relaxation stops, often at its first step in the second functional, once it is predicted to gain under 4 meV more in the first or 8 meV in the second, and that gain is counted. One that runs out of steps may have up to 50 meV left. The size correction (after Kumagai and Oba) uses a static permittivity of 12.5.", "The remaining notes are on the crystal's structure and ground state.", "The gap in r²SCAN is typically 20 to 30% too narrow, by our tests."], "caution": "Some of these results are doubtful; see the notes after them.", "structure": {"cell": {"a": 12.282}, "sites": [["Y", "24c", 0.125, 0, 0.25], ["Ga", "16a", 0, 0, 0], ["Ga", "24d", 0.375, 0, 0.25], ["O", "96h", 0.0276, 0.0552, 0.6499]], "relaxed_in": "r²SCAN", "starting_structure": "a measured one from the Crystallography Open Database"}, "values": {"host_band_gap_eV": 6.8, "stable_charges": [2, 1, 0], "further_charges_may_be_stable": true, "transition_levels": [{"charges": "+2/+1", "above_valence_band_eV": 4.0, "below_conduction_band_eV": 2.8}, {"charges": "+1/0", "above_valence_band_eV": 4.2, "below_conduction_band_eV": 2.6}]}, "ground_state": {"method": "r²SCAN", "program": "our DFT code", "energy_above_hull_meV_per_atom": 0, "magnetic_order": "none"}, "notes_on_the_results": {"notes": ["VASP then ran DD-RSH-CAM on three of the defect's structures and on the perfect cell, with the atoms held. Those are the states that were stable in r²SCAN or might become so, and the hybrid hasn't tested any other charge. The valence-band top is the perfect cell's highest level, moved by r²SCAN's step from its k-point to the true top, and the gap of 6.8 eV is DD-RSH-CAM's by our DFT code. DD-RSH-CAM's share of exact exchange falls from 100% at short range to 26% at long range, which is the inverse of the crystal's electronic permittivity, and is half way between at 0.3 Å.", "As the Fermi level rises through the gap, the defect's charge goes from +2 to +1, then 0. (+2/+1) lies 4.00 eV above the valence-band top and 2.80 eV below the conduction-band bottom. (+1/0) lies 4.20 eV above the valence-band top and 2.60 eV below the conduction-band bottom. No negative state was found to be stable in the gap.", "Counting from the valence-band top, the study from r²SCAN's energies, in HSE06's gap of 5.3 eV, has (+2/+1) at 2.80 eV; (+1/0) at 3.02 eV. That puts (+2/+1) 2.55 eV and (+1/0) 2.33 eV below HSE06's conduction-band bottom.", "At a charge of +2, its 2 nearest Ga (at first 1.84 to 1.99 Å away) move by 0.2 to 0.5 Å outwards. At a charge of +1, with one unpaired electron and 39% of the atoms' spin on one Ga, its 2 nearest Ga (at first 1.84 to 1.99 Å away) move by up to 0.2 Å outwards and 0.1 Å inwards. At a charge of 0, its 2 nearest Ga (at first 1.84 to 1.99 Å away) move by up to 0.3 Å inwards.", "No run was made at a negative charge, since the search stops where PBEsol shows no level of the defect's own for more electrons, so such a state isn't ruled out.", "The charge +1 is stable by only 0.10 eV, which is within this method's error, so it may not be stable at all. In our tests on nine oxides of Zn, Cd or main-group metals, DD-RSH-CAM's gap was always wider than the measured one, by 0.7 eV on average. So this gap may be too wide, and levels may lie nearer one edge or both than is given."]}, "run_times": {"this_property": ["Our DFT code, r²SCAN DFPT permittivity and Born charges with their ground state (80 atoms, 3×3×3 k-mesh, further k-points of its own for the field's response): 5 s on one H100 GPU.", "Our DFT code, RPA@r²SCAN dielectric matrix at one q-point with its ground state (80 atoms, 1 k-point, 3,864 empty bands, 100 eV screening cutoff): 6.0 min on 16 vCPUs (AMD EPYC).", "Our DFT code, DD-RSH-CAM single point (80 atoms, 2×2×2 k-mesh): 4.6 min on 32 vCPUs (AMD EPYC).", "Our DFT code, r²SCAN single point (80 atoms, 3×3×3 k-mesh): 10 s on 16 vCPUs (AMD EPYC).", "Our DFT code, HSE06 single point (80 atoms, 2×2×2 k-mesh): 2.6 min on 32 vCPUs (AMD EPYC).", "Our DFT code, r²SCAN single point with band energies (80 atoms, 3×3×3 k-mesh, bands at 4 k-points): 16 s on 16 vCPUs (AMD EPYC).", "Our DFT code, r²SCAN DFPT Γ-point phonons, permittivity and Born charges with their ground state (80 atoms, 3×3×3 k-mesh, further k-points of its own for the field's response): 7.0 min on 16 vCPUs (AMD EPYC).", "pydefect, finite-size charge corrections, 8 runs: 2 to 3 s each on 4 vCPUs, summing to 19 s.", "Its runs, timed or not, include those on the perfect crystal, and the semilocal search for the defect's structures."]}}